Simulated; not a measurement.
{"material": "amorphous SiO₂/largely crystalline HfO₂ with an oxide layer of 75% Li and 25% Th", "family": "dipole layers between amorphous silica and largely crystalline hafnia", "design": {"dopant": "Th", "codopant": "Li", "share": 75}, "added_cations_1e14_per_cm2": {"Li": 5.44, "Th": 1.81}, "method": "Learned potentials made this structure. NEP89 quenched the two films, and PET-MAD relaxed them, and then, with every mass set to 25 u, melted the middle of the stack at 5000 K, held it at 3200 K for 4.5 ps, cooled it to 1400 K in 9 ps and then to 100 K, and relaxed it. r²SCAN at 500 eV (PAW, Γ point, dipole correction) then relaxed it for up to 12 steps, towards 0.12 eV/Å. Atoms tagged 0 stayed where the potentials put them, and those tagged 2 moved as one body. The undoped stacks' and crystalline oxides' values were calculated beforehand in the DFT code, with the same PAW files. A threshold shift is the vacuum step of a blank, which is the same stack with a layer of HfO₂, less this stack's.", "check_against_measurements": "This method missed its check: for six elements, differences between mean shifts were 0.32 V off, where 0.25 was allowed and predicting no change gives 0.44. That supports a large change's direction, and not its size. The other quantities are unchecked. No measured shift was compared for Li. No measured shift was compared for Th.", "limits": "There is no silicon channel, gate metal or fixed charge, and the layer was put at the interface by hand. The potentials have no explicit long-range electrostatics. PET-MAD's energies favour large dipoles more than r²SCAN's do, so it probably exaggerates differences between layers. The slab's free faces can set its gap. The melt's height is fixed by an assumed volume for each oxide, which the added thickness mostly repeats.", "note": "This is one small glass. Its step scatters from glass to glass by 0.6 to 1.2 V, depending on the layer, so only the mean of many is a prediction. A state's shares are as the DFT code divides it among the atoms, and another division would give other shares.", "zero_of_the_shifts": "The blank only adds HfO₂ to HfO₂, which should shift nothing, yet its vacuum step lies 0.26 ± 0.05 V from that of the stack with no layer, for an unknown cause. So the zero of these shifts is unsure by about that much, and those from the blank were mostly more negative than the measured ones.", "threshold_shift_of_all_cells_V": {"mean": -0.895, "standard_error": 0.072, "cells": 128, "mean_from_the_stack_with_no_layer": -0.631}, "r2SCAN": {"vacuum_step_hafnia_less_silica_eV": -1.01, "slab_gap_eV": 4.175, "highest_filled_state_shares": {"Si": 0.05, "O": 0.93, "Hf": 0.0, "Li": 0.02, "Th": 0.0}, "lowest_empty_state_shares": {"Si": 0.0, "O": 0.4, "Hf": 0.6, "Li": 0.0, "Th": 0.0}, "threshold_shift_V": -0.965, "largest_force_left_eV_per_angstrom": 0.098, "dopants": {"Li": {"effective_coordination_number": 3.09, "oxygen_bond_angstrom": 1.936, "share_of_its_oxygens_on_Si": 0.72, "share_of_its_oxygens_on_Hf": 0.39}, "Th": {"effective_coordination_number": 5.73, "oxygen_bond_angstrom": 2.332, "share_of_its_oxygens_on_Si": 0.75, "share_of_its_oxygens_on_Hf": 0.58}}, "Si_O_Si_bridges": 40, "oxygens_on_one_Si": 16, "O_O_bonds": 0}, "structure_from_the_learned_potentials": {"cell_angstrom": [10.5, 10.5, 28.0], "elements": "Si Si O O O Si O Si Si O O Si O O Si O O O O O O Si O O Si Si Si Si O O O Si O O O O Si O Si O O O O O Si O O O Si O O Si O Si O O Si O O O Si O Si O O O O O Si O Si O O O O Hf O Hf O Hf O O Hf O Hf Hf O O Hf O O O Hf O Hf O Hf O O O Hf O Hf O Hf Hf O Hf O O O O O O O O O O O O Hf O O O O Hf Hf O O Hf O O O Hf Hf Hf O Hf O O Hf O O O Li Li O O Li Li O O Th O Th O O Li Li", "tags": "011011000100011110110110101111011001110111111100100100111010000011000100212111112222122221121212211111221112212111212121221212121222212221112211111111111111111", "positions_angstrom": [[5.265, 9.789, 6.216], [7.548, 5.77, 9.251], [1.721, 5.575, 13.64], [4.364, 3.748, 6.62], [8.506, 5.081, 10.393], [3.004, 6.535, 13.781], [2.082, 4.79, 7.271], [4.171, 7.804, 8.229], [0.012, 1.104, 6.942], [3.183, 9.446, 11.832], [4.382, 6.175, 7.948], [0.307, 8.926, 5.951], [2.952, 1.602, 7.425], [9.147, 0.135, 10.352], [9.466, 9.175, 11.043], [7.79, 1.286, 12.197], [7.616, 3.753, 13.443], [5.263, 8.869, 7.593], [9.678, 2.76, 10.797], [2.083, 10.386, 15.117], [6.665, 4.502, 8.741], [4.035, 8.149, 11.42], [1.788, 2.94, 9.148], [0.81, 10.486, 6.054], [9.694, 7.55, 14.72], [8.231, 9.89, 6.188], [0.293, 5.22, 13.013], [6.905, 7.542, 11.644], [4.24, 1.602, 16.806], [3.111, 1.284, 12.763], [0.596, 0.721, 8.44], [8.921, 3.2, 14.213], [9.044, 1.609, 14.608], [3.448, 6.298, 5.58], [4.139, 8.991, 5.289], [8.043, 8.715, 11.859], [3.598, 0.515, 11.425], [7.477, 2.01, 9.653], [2.056, 1.378, 8.758], [3.456, 6.904, 12.266], [9.434, 8.159, 9.755], [10.003, 7.397, 18.478], [6.778, 6.911, 10.132], [7.278, 2.188, 17.269], [9.936, 4.297, 10.322], [4.113, 5.54, 14.488], [1.498, 8.148, 5.16], [10.365, 4.466, 8.747], [8.563, 1.561, 10.8], [6.758, 9.815, 5.529], [2.825, 8.132, 7.37], [6.286, 3.178, 9.612], [8.307, 6.558, 8.04], [2.994, 7.885, 5.763], [3.989, 7.979, 9.807], [2.748, 0.69, 10.017], [3.922, 4.197, 15.398], [8.932, 0.849, 6.579], [9.832, 6.478, 13.507], [9.318, 9.075, 5.262], [3.603, 5.219, 6.84], [0.397, 2.699, 6.832], [4.455, 2.186, 7.227], [5.073, 0.924, 6.39], [5.853, 3.578, 11.06], [0.369, 5.086, 11.388], [5.297, 2.321, 8.626], [10.45, 8.149, 7.369], [1.056, 3.74, 7.941], [5.557, 8.401, 11.882], [9.045, 8.014, 8.199], [8.076, 9.159, 7.621], [2.055, 5.685, 22.78], [5.917, 7.577, 15.544], [9.05, 5.685, 22.777], [9.147, 8.59, 17.265], [7.06, 4.783, 17.251], [3.643, 5.772, 18.668], [5.468, 0.65, 14.321], [7.332, 0.64, 18.644], [9.044, 2.876, 22.836], [2.049, 0.435, 22.786], [0.302, 1.727, 22.414], [0.305, 0.473, 20.831], [8.908, 3.555, 17.506], [9.057, 9.564, 21.317], [9.055, 0.436, 22.788], [0.301, 3.2, 21.028], [3.802, 6.975, 22.413], [5.477, 1.751, 19.024], [7.478, 7.721, 18.088], [5.552, 8.125, 22.84], [7.025, 5.978, 18.815], [5.548, 0.435, 22.773], [2.06, 8.723, 16.366], [7.31, 0.468, 20.83], [2.053, 4.313, 21.309], [8.918, 4.823, 19.137], [2.102, 4.569, 19.262], [9.404, 1.864, 18.51], [5.53, 3.097, 17.53], [5.683, 9.784, 19.066], [9.048, 4.31, 21.311], [7.288, 5.721, 20.83], [0.48, 5.754, 18.665], [3.777, 0.513, 18.584], [0.394, 7.684, 15.788], [5.545, 4.315, 21.313], [2.055, 2.877, 22.837], [8.545, 7.026, 15.755], [2.052, 8.127, 22.839], [9.23, 9.122, 14.544], [2.093, 9.779, 19.214], [3.711, 4.499, 17.024], [7.307, 8.446, 21.028], [0.304, 9.93, 17.042], [5.548, 5.683, 22.791], [8.998, 9.854, 19.088], [3.79, 0.466, 20.825], [0.273, 4.307, 17.346], [5.553, 9.556, 21.31], [5.545, 2.875, 22.837], [5.191, 6.987, 18.394], [3.804, 8.442, 21.02], [7.373, 9.959, 16.861], [3.797, 1.726, 22.406], [3.568, 1.194, 14.77], [3.8, 3.189, 21.012], [5.433, 4.518, 19.173], [7.302, 6.974, 22.415], [0.305, 8.446, 21.018], [0.307, 5.722, 20.826], [7.295, 3.195, 21.018], [0.471, 0.544, 18.743], [0.305, 6.979, 22.408], [2.054, 9.563, 21.311], [3.807, 5.718, 20.829], [5.769, 8.581, 17.216], [2.054, 1.681, 18.386], [3.854, 9.419, 17.142], [7.298, 1.729, 22.409], [9.058, 8.125, 22.84], [2.178, 6.905, 17.908], [5.46, 3.672, 15.434], [7.129, 4.614, 11.903], [1.639, 9.604, 12.964], [6.983, 6.374, 12.734], [10.286, 3.777, 13.522], [1.944, 3.374, 17.647], [5.865, 2.094, 12.163], [5.137, 0.679, 11.119], [2.892, 3.095, 14.905], [7.482, 0.008, 14.007], [0.164, 9.183, 12.033], [6.883, 5.61, 14.887], [8.781, 4.072, 15.574], [2.812, 7.8, 14.737], [6.042, 0.54, 9.569], [0.078, 0.321, 15.214]]}, "structure_after_r2SCAN": {"cell_angstrom": [10.5, 10.5, 28.0], "elements": "Si Si O O O Si O Si Si O O Si O O Si O O O O O O Si O O Si Si Si Si O O O Si O O O O Si O Si O O O O O Si O O O Si O O Si O Si O O Si O O O Si O Si O O O O O Si O Si O O O O Hf O Hf O Hf O O Hf O Hf Hf O O Hf O O O Hf O Hf O Hf O O O Hf O Hf O Hf Hf O Hf O O O O O O O O O O O O Hf O O O O Hf Hf O O Hf O O O Hf Hf Hf O Hf O O Hf O O O Li Li O O Li Li O O Th O Th O O Li Li", "tags": "011011000100011110110110101111011001110111111100100100111010000011000100212111112222122221121212211111221112212111212121221212121222212221112211111111111111111", "positions_angstrom": [[5.265, 9.789, 6.216], [7.554, 5.764, 9.242], [1.762, 5.522, 13.587], [4.364, 3.748, 6.62], [8.515, 5.077, 10.383], [3.059, 6.46, 13.7], [2.082, 4.79, 7.271], [4.171, 7.804, 8.229], [0.012, 1.104, 6.942], [3.204, 9.447, 11.834], [4.382, 6.175, 7.948], [0.307, 8.926, 5.951], [2.952, 1.602, 7.425], [9.124, 0.12, 10.305], [9.457, 9.182, 11.022], [7.746, 1.25, 12.138], [7.712, 3.701, 13.294], [5.263, 8.869, 7.593], [9.668, 2.735, 10.774], [2.088, 10.272, 14.919], [6.665, 4.502, 8.741], [4.043, 8.148, 11.406], [1.791, 2.938, 9.146], [0.81, 10.486, 6.054], [9.713, 7.432, 14.6], [8.231, 9.89, 6.188], [0.354, 5.158, 12.932], [6.908, 7.531, 11.613], [4.23, 1.535, 16.672], [3.198, 1.335, 12.658], [0.596, 0.721, 8.44], [8.991, 3.122, 14.082], [9.114, 1.535, 14.477], [3.448, 6.298, 5.58], [4.139, 8.991, 5.289], [8.041, 8.704, 11.837], [3.638, 0.494, 11.358], [7.486, 2.016, 9.607], [2.056, 1.378, 8.758], [3.452, 6.871, 12.183], [9.446, 8.15, 9.752], [10.051, 7.359, 18.233], [6.776, 6.921, 10.096], [7.28, 2.115, 17.116], [9.934, 4.27, 10.303], [4.174, 5.412, 14.306], [1.498, 8.148, 5.16], [10.365, 4.466, 8.747], [8.544, 1.546, 10.766], [6.758, 9.815, 5.529], [2.825, 8.132, 7.37], [6.287, 3.172, 9.6], [8.307, 6.558, 8.04], [2.994, 7.885, 5.763], [3.996, 8.008, 9.796], [2.737, 0.651, 9.991], [3.944, 4.083, 15.226], [8.932, 0.849, 6.579], [9.869, 6.417, 13.344], [9.318, 9.075, 5.262], [3.603, 5.219, 6.84], [0.397, 2.699, 6.832], [4.455, 2.186, 7.227], [5.073, 0.924, 6.39], [5.847, 3.551, 11.049], [0.434, 5.033, 11.315], [5.297, 2.321, 8.626], [10.45, 8.149, 7.369], [1.056, 3.74, 7.941], [5.562, 8.376, 11.889], [9.045, 8.014, 8.199], [8.076, 9.159, 7.621], [2.045, 5.637, 22.597], [5.93, 7.455, 15.438], [9.04, 5.637, 22.593], [9.125, 8.547, 17.06], [7.045, 4.7, 17.086], [3.655, 5.701, 18.491], [5.436, 0.486, 14.237], [7.323, 0.568, 18.471], [9.033, 2.828, 22.653], [2.039, 0.387, 22.603], [0.291, 1.679, 22.231], [0.295, 0.425, 20.647], [8.912, 3.485, 17.368], [9.047, 9.516, 21.133], [9.045, 0.388, 22.604], [0.29, 3.152, 20.844], [3.792, 6.927, 22.229], [5.47, 1.696, 18.873], [7.492, 7.659, 17.917], [5.542, 8.077, 22.656], [7.017, 5.922, 18.633], [5.538, 0.387, 22.589], [2.056, 8.621, 16.262], [7.3, 0.42, 20.646], [2.043, 4.265, 21.125], [8.912, 4.784, 18.964], [2.107, 4.516, 19.073], [9.403, 1.801, 18.366], [5.531, 3.021, 17.38], [5.684, 9.726, 18.899], [9.038, 4.262, 21.127], [7.278, 5.673, 20.647], [0.485, 5.702, 18.478], [3.769, 0.448, 18.416], [0.46, 7.555, 15.602], [5.535, 4.267, 21.129], [2.045, 2.829, 22.654], [8.581, 6.855, 15.617], [2.042, 8.079, 22.655], [9.21, 9.011, 14.566], [2.084, 9.709, 19.026], [3.778, 4.455, 16.84], [7.297, 8.398, 20.844], [0.308, 9.863, 16.858], [5.538, 5.635, 22.607], [8.985, 9.788, 18.898], [3.78, 0.418, 20.642], [0.268, 4.238, 17.186], [5.543, 9.508, 21.126], [5.535, 2.827, 22.654], [5.192, 6.947, 18.286], [3.793, 8.394, 20.836], [7.343, 9.906, 16.668], [3.787, 1.678, 22.223], [3.563, 1.098, 14.662], [3.789, 3.141, 20.828], [5.43, 4.459, 19.003], [7.292, 6.926, 22.231], [0.295, 8.398, 20.834], [0.297, 5.674, 20.642], [7.285, 3.147, 20.834], [0.466, 0.477, 18.556], [0.295, 6.931, 22.225], [2.044, 9.515, 21.127], [3.796, 5.67, 20.645], [5.757, 8.5, 17.06], [2.038, 1.616, 18.201], [3.863, 9.364, 16.983], [7.288, 1.681, 22.225], [9.047, 8.077, 22.656], [2.204, 6.848, 17.729], [5.463, 3.505, 15.247], [7.159, 4.591, 11.826], [1.646, 9.596, 12.924], [7.02, 6.336, 12.66], [10.374, 3.71, 13.45], [1.933, 3.312, 17.421], [5.856, 2.019, 12.101], [5.166, 0.608, 10.993], [2.856, 3.007, 14.817], [7.489, -0.049, 13.955], [0.139, 9.22, 12.033], [6.899, 5.476, 14.77], [8.794, 3.972, 15.446], [2.929, 7.69, 14.702], [6.1, 0.525, 9.47], [0.107, 0.214, 15.024]]}, "run_times": ["melt and quench of 2 cells with the learned potential PET-MAD, 64 runs (159 atoms): 2,558 to 6,768 s each on 4 vCPUs (AMD EPYC, Intel Xeon).", "r²SCAN relaxation, 128 runs (159 atoms): 116 to 1,027 s each on 16 vCPUs (AMD EPYC, Intel Xeon).", "HSE06 single point, 4 runs (159 atoms): 545 to 753 s each on 16 vCPUs (Intel Xeon)."]}